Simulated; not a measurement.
{"formula": "GaAs", "space_group": "F-43m", "property": "sound speeds, the Debye temperature, and rough estimates of the thermal conductivity", "method": {"name": "Christoffel's equation for sound, starting from the crystal as relaxed in MS2", "program": "VASP 6.6.1", "run_in": "MS2", "by_quantity": ["Debye temperature, longitudinal speed of sound, transverse speed of sound: MS2, from the elastic constants"], "in_general": "The elastic constants, from strained cells in the ground state's own method, give the speeds and the Debye temperature. Cahill's model gives the conductivity of a glass, and Slack's formula a rough one for the crystal, with no scattering calculated and the anharmonicity guessed from Poisson's ratio. In our test on 51 measured crystals, with r²SCAN's elastic constants, Slack's was typically off by a factor of 2.6, either way. The ground state's own program gives the stresses. Our own scripts fit the elastic constants to them, and apply the published formulas."}, "structure": {"cell": {"a": 5.657}, "sites": [["Ga", "4a", 0, 0, 0], ["As", "4c", 0.25, 0.25, 0.25]], "relaxed_in": "MS2", "starting_structure": "a measured one from the Crystallography Open Database"}, "values": {"longitudinal_sound_speed_of_a_polycrystal_in_km/s": 5.01, "shear_sound_speed_of_a_polycrystal_in_km/s": 2.98, "Debye_mean_of_the_sound_speeds_in_km/s": 3.28, "highest_sound_speed_in_any_direction_in_km/s": 5.34, "lowest_sound_speed_in_any_direction_in_km/s": 2.48, "acoustic_impedance_of_a_polycrystal_in_MRayl": 26.6, "Debye_temperature_from_the_elastic_constants_in_K": 345, "least_lattice_thermal_conductivity_at_300_K_by_Cahill's_model_in_W/(m_K)": 0.7, "lattice_thermal_conductivity_at_300_K_by_Slack's_formula_in_W/(m_K)": 29.5}, "notes_on_the_results": {"notes": ["Sound, from the elastic constants by VASP's MS2: in a polycrystal 5.01 km/s lengthwise and 2.98 in shear, from a bulk modulus of 70.5 GPa, a shear modulus of 47.2 GPa and a density of 5.31 g/cm³. Its acoustic impedance is 26.6 MRayl.", "The three waves' speeds in km/s are 4.63, 3.38 and 3.38 along a. Over all directions they range from 2.48 to 5.34.", "Debye temperature: 345 K, from a mean speed of 3.28 km/s, which is over the single crystal's directions and weights the slowest waves most.", "Cahill's model gives 0.70 W/(m K) at 300 K for the conductivity that its lattice would have as a glass, which is roughly the least that it could have.", "Slack's formula gives 30 W/(m K) at 300 K, for 2 atoms in the primitive cell and a Grüneisen parameter of 1.39, which is only guessed from Poisson's ratio, 0.23. No scattering of phonons was calculated."]}, "run_times": {"this_calculation": ["The learned potential PET-OMat, finite-difference Hessian to precondition DFT's relaxation, 2 runs (2 atoms): 8 to 10 s each on 4 vCPUs (AMD EPYC).", "VASP, MS2 relaxation in a fixed cell for the elastic constants, 2 runs (2 atoms, 10×10×10 k-mesh, 2 steps): 2.2 to 2.5 min each on 16 vCPUs.", "Together these used 78 vCPU-minutes."]}}